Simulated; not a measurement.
{"formula": "Mg5Zn2", "space_group": "C2/c", "property": "optical response and colour of a metal", "method": {"name": "r²SCAN", "program": "dft", "known_error": "In our tests on 21 metals, its reflectance near 633 nm missed the measured one by 4 percentage points in the median, but by 19 to 28 in copper, TiN and AuAl₂, and in an earlier test by 38 in VN."}, "notes": ["The spectrum is that of independent particles, without local fields or spin–orbit coupling. The free electrons' damping isn't calculated, but taken as 0.1 eV. The transitions between bands are smeared by 0.1 eV, and their lifetimes, which would smooth peaks and dips, are left out.", "A reflectance is a flat surface's at normal incidence, and the colour is that of its mirror reflection in daylight. They and ε are means over polarisations. The film is free-standing and has that mean ε, and the sunlight is AM1.5G. The sphere is far smaller than the wavelength, and a value for a range is a mean over photon energy.", "The lowest plasmon is taken as the first energy at which ε₁ rises through zero with an ε₂ under 2, or under 5 if that zero is sharp. The strongest peak of energy loss can lie far higher. Over 8 eV ε₁ often grazes zero, so the plasmon can be many eV wide, and another zero could have counted. Its energy hasn't been tested against measurement."], "structure": {"cell": {"a": 14.239, "b": 5.245, "c": 7.697, "beta": 99.54}, "sites": [["Mg", "4e", 0, 0.1688, 0.25], ["Mg", "8f", 0.0988, 0.339, 0.9308], ["Mg", "8f", 0.2158, 0.1321, 0.3182], ["Zn", "8f", 0.1017, 0.1812, 0.5838]], "relaxed_in": "r²SCAN", "starting_structure": "a calculated one from the Alexandria database"}, "values": {"unscreened_plasma_energy_of_free_electrons_eV": 5.19, "least_unscreened_plasma_energy_over_polarisations_eV": 4.97, "polarisation_of_plasmon_and_onset": "in the direction in which the crystal conducts best", "lowest_plasmon_eV": 11.35, "interband_onset_eV": null, "reflectance_percent": {"450 nm": 84, "550 nm": 84, "633 nm": 83, "650 nm": 83}, "permittivity_at_633_nm": {"ε1": -29, "ε2": 20}, "interband_ε2": {"0.5 eV": 154, "0.75 eV": 88, "1 eV": 72, "1.25 eV": 49, "1.5 eV": 33, "2 eV": 18, "3 eV": 5.3, "5 eV": 1.0}, "plasmonic_quality_−ε1/ε2_at_633_nm": 1.5, "colour_CIELAB": {"L*": 93, "a*": 0, "b*": 0, "C*": 0}, "sunlight_absorbed_by_an_opaque_piece_percent": 16, "daylight_through_a_10_nm_film_percent": 18, "width_of_hyperbolic_range_eV": 0.0, "absorption_of_a_small_sphere_in_water_um2_per_um3": {"400 to 700 nm": 7.1, "700 to 1350 nm": 1.8}, "mean_interband_ε2_from_800_to_2500_nm": 72}, "ground_state": {"method": "r²SCAN", "program": "dft", "energy_above_hull_meV_per_atom": 37, "magnetic_order": "none"}, "notes_on_the_results": {"notes": ["The free electrons' plasma energy is 5.19 eV (5.5 at 7° from a, 5.1 along b and 5.0 nearly perpendicular to the ab plane). The plasmon is given for light polarised in the direction in which the crystal conducts best. With the transitions between bands, the lowest plasmon lies at 11.35 eV, where that polarisation's ε₁ rises through zero and ε₂, with the free electrons' part, is 0.22.", "For light polarised in the direction in which the crystal conducts best, the ε₂ of the transitions between bands is already over 1 at 0.3 eV, the lowest energy that is looked at, so no onset is given. A clear window, in which it stays under 1 just above the plasmon, is looked for only where the plasmon lies under 5 eV.", "At 633 nm, depending on the polarisation, the reflectance runs from 82 to 84%, a contrast of 2 points.", "The absorption of a small sphere of it in water has no strong, clear peak between 0.5 and 5 eV, but rises to 251 μm² per μm³ by 5 eV. The sphere's plasmon needs ε₁ near −3.5 and a small ε₂."]}, "run_times": {"this_property": ["r²SCAN single point with independent-particle optics (14 atoms, 225 k-points, 158 bands, k·p interpolation between the k-points): 63 s on 16 vCPUs (AMD EPYC)."]}}